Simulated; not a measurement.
{"formula": "MgGaAlTe4", "space_group": "I-4", "property": "shifts of the vibrations at Γ with pressure", "method": {"name": "harmonic modes at Γ, from force constants by displacements in r²SCAN+rVV10, in cells with 2% less and more volume, with the shape and atoms relaxed", "program": "The DFT code, with our own scripts for the modes and their slopes", "known_error": "In our tests on 14 insulators without moments, half of 62 measured slopes, all under 10 cm⁻¹ per GPa, were met within 0.4, and nine in ten within 1.1."}, "notes": ["A Grüneisen parameter is −d ln ν/d ln V, and a slope is that times the frequency over the bulk modulus, both at zero pressure and 0 K.", "In our tests, two codes' Grüneisen parameters differed by up to 0.15 for lines above 170 cm⁻¹, and mostly by up to 0.4 for those from 90 to 150, and none under 90 was compared. For a line near 90 cm⁻¹ that pressure softens fast, they were −5.9 and −4.4.", "Polar modes are taken at their transverse frequencies.", "The values leave out spin–orbit coupling.", "The remaining notes are on the crystal's structure and ground state.", "The gap in r²SCAN+rVV10 is typically 20 to 30% too narrow, by our tests.", "With spin–orbit coupling a gap in r²SCAN+rVV10 is usually too narrow, so it needn't be nearer the real one than the gap without."], "values": {"highest_mode_slope_cm-1_per_GPa": 6.5, "highest_mode_gruneisen_parameter": 0.65, "least_gruneisen_parameter_of_modes_from_50_cm-1": -0.2, "modes": [{"frequency_cm-1": 60, "symmetry": "E", "allowed_in": "Raman and infrared", "gruneisen_parameter": 0.3, "slope_cm-1_per_GPa": 0.5, "kinetic_energy_and_motion": "Te 87%"}, {"frequency_cm-1": 80, "symmetry": "B", "allowed_in": "Raman and infrared", "gruneisen_parameter": 0.3, "slope_cm-1_per_GPa": 0.9, "kinetic_energy_and_motion": "Te 68%, Ga 20%"}, {"frequency_cm-1": 83, "symmetry": "E", "allowed_in": "Raman and infrared", "gruneisen_parameter": -0.2, "slope_cm-1_per_GPa": -0.5, "kinetic_energy_and_motion": "Te 77%"}, {"frequency_cm-1": 98, "symmetry": "B", "allowed_in": "Raman and infrared", "gruneisen_parameter": 0.2, "slope_cm-1_per_GPa": 0.6, "kinetic_energy_and_motion": "Te 91%"}, {"frequency_cm-1": 100, "symmetry": "A", "allowed_in": "Raman", "gruneisen_parameter": 1.5, "slope_cm-1_per_GPa": 4.5, "kinetic_energy_and_motion": "Te 100%"}, {"frequency_cm-1": 128, "symmetry": "A", "allowed_in": "Raman", "gruneisen_parameter": 0.9, "slope_cm-1_per_GPa": 3.7, "kinetic_energy_and_motion": "Te 100%"}, {"frequency_cm-1": 144, "symmetry": "A", "allowed_in": "Raman", "gruneisen_parameter": 0.7, "slope_cm-1_per_GPa": 3.0, "kinetic_energy_and_motion": "Te 100%"}, {"frequency_cm-1": 196, "symmetry": "E", "allowed_in": "Raman and infrared", "gruneisen_parameter": 0.9, "slope_cm-1_per_GPa": 5.5, "kinetic_energy_and_motion": "Ga 67%, Te 33%; stretches Ga–Te"}, {"frequency_cm-1": 209, "symmetry": "B", "allowed_in": "Raman and infrared", "gruneisen_parameter": 1.17, "slope_cm-1_per_GPa": 7.7, "kinetic_energy_and_motion": "Ga 62%, Te 36%; stretches Ga–Te"}, {"frequency_cm-1": 241, "symmetry": "E", "allowed_in": "Raman and infrared", "gruneisen_parameter": 1.32, "slope_cm-1_per_GPa": 10.0, "kinetic_energy_and_motion": "Mg 87%"}, {"frequency_cm-1": 248, "symmetry": "B", "allowed_in": "Raman and infrared", "gruneisen_parameter": 1.19, "slope_cm-1_per_GPa": 9.2, "kinetic_energy_and_motion": "Mg 61%, Al 19%, Te 19%"}, {"frequency_cm-1": 282, "symmetry": "B", "allowed_in": "Raman and infrared", "gruneisen_parameter": 0.52, "slope_cm-1_per_GPa": 4.6, "kinetic_energy_and_motion": "Al 68%, Mg 21%; stretches Al–Te"}, {"frequency_cm-1": 317, "symmetry": "E", "allowed_in": "Raman and infrared", "gruneisen_parameter": 0.65, "slope_cm-1_per_GPa": 6.5, "kinetic_energy_and_motion": "Al 88%; stretches Al–Te"}], "bulk_modulus_GPa": 32, "percent_change_of_axes_for_1_percent_of_volume": {"a": 0.38, "c": 0.23}}, "structure": {"cell": {"a": 6.186, "c": 11.712}, "sites": [["Mg", "2a", 0, 0, 0], ["Ga", "2b", 0, 0, 0.5], ["Al", "2c", 0, 0.5, 0.25], ["Te", "8g", 0.2284, 0.2477, 0.637]], "relaxed_in": "r²SCAN+rVV10", "starting_structure": "a calculated one, made by putting other elements into a structure from the Materials Project or the Crystallography Open Database and relaxing it with the learned potential PET-OMat"}, "ground_state": {"method": "r²SCAN+rVV10", "program": "dft", "energy_above_hull_meV_per_atom": 0, "magnetic_order": "none"}, "notes_on_the_results": {"notes": ["A separate calculation of its harmonic spectrum, by frozen waves, found no imaginary mode at its own wavevectors."]}, "run_times": {"this_property": ["r²SCAN+rVV10 relaxation in a fixed cell, 5 runs (7 atoms, 200 k-points): from 7 s (1 step) to 34 s (4 steps) on 16 vCPUs, summing to 76 s.", "r²SCAN+rVV10 finite-difference Γ-point phonons with their ground state, 3 runs (7 atoms, 75 k-points): 22 to 77 s each on 16 vCPUs, summing to 2.6 min.", "Together these used 62 vCPU-minutes."]}}